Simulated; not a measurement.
{"formula": "CeOS", "space_group": "P4/nmm", "property": "Bader charges", "method": {"name": "r²SCAN, with Bader's analysis of the density", "program": "our DFT code", "known_error": "In our tests on over 100 crystals, our DFT code's and VASP's mean charges of an element differed by 0.01 e in the median, and by about 0.3 e at most, in perchlorates, where our DFT code's match a calculation with all the electrons."}, "notes": ["A Bader charge is not an oxidation state: in a salt it's usually smaller, and in an alloy it also counts how the atoms share the space.", "Our own script averages the atoms' charges, and gives any maximum of the density on a bond between two like atoms of a non-metal or metalloid to those atoms."], "caution": "The crystal's structure or ground state is in some doubt; see the notes after the results.", "values": {"mean_charges_e": {"Ce": 2.2, "O": -1.2, "S": -1.0}, "mean_basin_volumes_Å3": {"Ce": 16.0, "O": 10.9, "S": 23.2}}, "structure": {"origin_choice": 2, "cell": {"a": 3.878, "c": 6.666}, "sites": [["Ce", "2c", 0.25, 0.25, 0.1943], ["O", "2a", 0.75, 0.25, 0], ["S", "2c", 0.25, 0.25, 0.6348]], "relaxed_in": "r²SCAN", "starting_structure": "a calculated one from the Alexandria database"}, "ground_state": {"method": "r²SCAN", "program": "our DFT code", "energy_above_hull_meV_per_atom": 0, "magnetic_order": "none"}, "notes_on_the_results": {"notes": ["The remaining notes are on the crystal's structure and ground state.", "In r²SCAN, a gap as narrow as this crystal's is often half the real one, or less."]}, "run_times": {"this_property": ["Our DFT code, r²SCAN single point with Bader charges (6 atoms, 384 k-points): 19 s on 4 vCPUs (Intel Xeon)."]}}